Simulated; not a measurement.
{"formula": "KNaNdTaO5", "space_group": "P4/nmm", "property": "point defect", "of": {"defect": "K on Na's site"}, "method": {"name": "r²SCAN supercell at one k-point, searched from several starting structures in PBEsol, relaxed in VASP, given its energies by single points in our DFT code, corrected for its size, and set against HSE06's band edges", "program": "VASP 6.6.1 for the supercells' structures, with our DFT code for their energies, our DFT code for the band edges and the permittivity, and pydefect 0.10.1 for the correction", "known_error": "This sort of defect wasn't checked systematically, but donors' levels deeper than 0.1 eV were 0.4 eV from measured ones on average, and anion vacancies' 0.6 eV; formation energies were 0.5 eV off for Schottky and Frenkel pairs, nearly all in halides, and a like calculation of neutral oxygen vacancies was 0.8 eV off. All those tests but the oxygen vacancies' had VASP's energies for the supercells, and not our DFT code's. The cells weren't relaxed again in our DFT code, which would usually change the energies only slightly."}, "notes": ["Charges from +2 to −2 were calculated, in a supercell of 72 atoms whose images lie 11.5 Å apart. There, at one mean-value k-point, away from Γ, VASP relaxed 17 defect structures with PBEsol, and then, with r²SCAN, the best at each charge that the defect held. A relaxation stops, often at its first step in the second functional, once it is predicted to gain under 4 meV more in the first or 8 meV in the second, and that gain is counted. One that runs out of steps may have up to 50 meV left. The size correction (after Kumagai and Oba) uses a static permittivity of 11.9 to 12.9 by axis.", "O₂ is taken as no richer than at 1000 K and 1 bar, and all else is at 0 K.", "An electron that might trap itself beside it wasn't sought. This K has no valence electron left to give once the defect's charge is 0, so at +2 the further holes are on the host's atoms. Only the nearest neighbours are listed, so longer bonds may be left out. In such a compound of Ta, HSE06's gap may be too wide as well as too narrow, and the levels' depths err with it. The edges' error also passes into the formation energies of charged states, and of those with a shallow or localised carrier.", "The remaining notes are on the crystal's structure and ground state.", "Nd is calculated as trivalent, with its 4f electrons held in the core, so their moment and levels are left out. Its PAW file is pslibrary's, regenerated with an added f projector that was set by agreement with VASP.", "The gap in r²SCAN is usually too narrow, but the 4f levels that are left out, above all Pr's and Tb's, can really lie inside a wide gap, and make the real one narrower still.", "The ground state's values with spin–orbit coupling are our DFT code's without it, plus the changes that VASP finds in r²SCAN, since our DFT code can't add it with our PAW files that hold 4f electrons in the core."], "caution": "Some of these results are doubtful; see the notes after them.", "values": {"host_band_gap_eV": 4.97, "stable_charges": [0], "further_charges_may_be_stable": true, "transition_levels": [], "formation_energy_with_fermi_level_at_valence_band_top_eV": {"0": 0.54}, "formation_energy_with_fermi_level_in_mid_gap_eV": 0.54, "growth_for_these_energies": {"favours_the_defect": "most", "chemical_potentials_from_elements_at_0_K_eV": {"K": -1.97, "Na": -2.31}, "in_equilibrium_with": ["solid K₃TaO₄ (structure by analogy)", "solid KNd₂TaO₆ from OQMD"]}, "opposite_growth": {"chemical_potentials_from_elements_at_0_K_eV": {"K": -0.24, "Na": -0.14}, "in_equilibrium_with": ["solid Na₃TaO₄ (structure by analogy)", "solid Nd₃TaO₇"], "adds_to_formation_energy_eV": 0.45}}, "structure": {"origin_choice": 2, "cell": {"a": 5.742, "c": 8.246}, "sites": [["K", "2a", 0.75, 0.25, 0], ["Na", "2c", 0.25, 0.25, 0.2409], ["Nd", "2b", 0.75, 0.25, 0.5], ["Ta", "2c", 0.25, 0.25, 0.7431], ["O", "2c", 0.25, 0.25, 0.9664], ["O", "8j", 0.0201, 0.0201, 0.6726]], "relaxed_in": "r²SCAN", "starting_structure": "a calculated one from the Materials Project"}, "ground_state": {"method": "r²SCAN", "program": "our DFT code", "energy_above_hull_meV_per_atom": 0, "magnetic_order_without_4f_moments": "none"}, "notes_on_the_results": {"notes": ["Aligned by the mean electrostatic potential, HSE06's valence-band top lies 0.72 eV below r²SCAN's, and its conduction-band bottom 0.30 eV above r²SCAN's, whose gap is 3.95 eV with the supercell's settings. These values leave out spin–orbit coupling, which hardly changes the ground state's gap. The 4f electrons of Nd are held in the core, so any band edge, level or trapping that they would bring is left out. Unless it is said below, a deep level stays put while those edges move, so its depth changes by that edge's shift.", "The formation energies and levels are from single points in our DFT code with r²SCAN, at the same k-point, on the structures that VASP relaxed: the perfect cell's and the defect's at charges of +2, +1 and 0, and also as the trapped hole distorts it. The elements' energies are our DFT code's too, as the chemical potentials are. The structures, the spins, the orbitals that decide which states count and the relaxation that follows a capture are VASP's. So are r²SCAN's own gap and band edges above, and the energy by which the perfect crystal traps a carrier, which therefore compares only roughly with the energies here. Our DFT code holds the 4f electrons of Nd in the core too, with an f projector that was set by agreement with VASP.", "The charges' crossing (+2/0) lies 0.51 eV above the valence-band top.", "At a charge of 0, it has 5 O at 2.37 to 2.47 Å, where Na had 5 O at 2.26 to 2.31 Å. At a charge of +2, it has 5 O at 2.48 to 2.69 Å, where Na had 5 O at 2.26 to 2.31 Å, and lies 0.4 Å off the site, and one O atom has moved 1.6 Å towards the defect's site, and two O have formed a bond of 1.51 Å. At a charge of +1 the defect has the localised hole. It is shared by two O, which close from 2.61 to 2.23 Å and hold 49% and 37% of its orbital.", "The following capture's numbers are only for information, and aren't settled, since the energy of one of its two charges isn't. At a charge of +1 the defect can capture an electron from the conduction-band bottom, which frees 4.12 eV. The atoms then move, by 4.9 amu^½ Å in mass-weighted distance, and give 1.81 eV to phonons, so the emission peaks at 2.31 eV. Of that relaxation, 0.40 eV is the correction for the cell's size, mostly for the ions' polarisation beyond it. The motion and its forces are only those within the cell. By the forces that set off that motion, the phonons' mean energy is 49 meV, and so the Huang–Rhys factor is 37. That makes the band 0.70 eV wide at half its height in the cold, and 0.82 eV at 300 K. The two states' parabolas cross 0.73 eV up, which is the classical barrier to capture without light. Any error in HSE06's gap passes into these energies.", "A hole traps itself beside it by 0.87 eV, and in the perfect crystal by 0.81 eV, both by VASP, so the defect hardly binds it, and the energy and levels at a charge of +1 aren't counted. Whether a charge more positive than 0 is stable isn't known, since that turns on an energy that this method can't give.", "These numbers aren't settled, and are only for information. With the Fermi level at the valence-band top, the formation energy came out at −0.48 eV at a charge of +2 and −0.32 eV at +1. A localised carrier's energy is from an orbital of the distorted cell without it, and moves with its band edge from r²SCAN to HSE06. Counted from the valence-band top, the runs put the level (+2/+1) at 0.16 eV and the level (+1/0) at 0.85 eV."]}, "run_times": {"this_property": ["Our DFT code, r²SCAN single point (18 atoms, 36 k-points): 5 s on 4 vCPUs (AMD EPYC).", "Our DFT code, HSE06 single point (18 atoms, 32 k-points): 19 s on 16 vCPUs (AMD EPYC).", "Our DFT code, r²SCAN single point with band energies (18 atoms, 64 k-points, bands at 4 k-points): 15 s on 4 vCPUs (Intel Xeon).", "Our DFT code, r²SCAN DFPT Γ-point phonons, permittivity and Born charges with their ground state (18 atoms, 36 k-points): 2.6 min on 16 vCPUs (AMD EPYC).", "pydefect, finite-size charge corrections, 18 runs: 1 to 4 s each on 4 vCPUs, summing to 45 s.", "Our DFT code, r²SCAN single point, 5 runs (72 atoms, 1 k-point): from 17 s to 43 s (spin-polarised, charged cell) on 16 vCPUs (Intel Xeon), summing to 2.1 min.", "Our DFT code, r²SCAN single point with band energies (18 atoms, 64 k-points, bands at 14 k-points): 15 s on 16 vCPUs (Intel Xeon).", "Its runs, timed or not, include those on the perfect crystal, and any on an element, but not those behind its hull of competing phases."]}}